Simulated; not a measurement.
{"formula": "OF2", "space_group": "Pnma", "property": "orbital make-up of the electronic states", "method": {"name": "r²SCAN+rVV10, with Löwdin's projections of the states", "program": "our DFT code", "known_error": "In our tests on 61 crystals, our DFT code and VASP agreed within 0.05 eV on a centre and 1 point on a share nine times in ten, but another choice of orbitals often changes a share by 10 to 60% of itself, and typically moves a centre by 0.1 eV, or by 0.3 for an early metal's d and 0.7 for a metal's p."}, "notes": ["Our DFT code projects the states on free atoms' orbitals, made orthogonal by Löwdin's method, and our own script averages over energy, so counts and shares are approximate.", "A shell's centre is the mean energy of the middle 80% of its filled states, over all its element's atoms, and its marks are the means around their 10% and 90% points. Its count includes its share of the bonds, so a formally empty shell has one too.", "What a shell has below the lowest energy that is counted, as in the 2s bands of N, O and F, is left out, so its count can be short.", "Energies are from the valence-band top, and states are counted down to −12 eV. A shell may have gaps between its marks, so its centre is a mean and needn't be a level. Weight in a distant band can pull a mark far out, and the centre too.", "The shares of the highest filled and the lowest empty state are means over any states that are degenerate with them. Those within 0.3 eV can differ, since a flatter band nearby can outweigh that state.", "The rest of the states lies in shells that aren't named, such as most elements' outer s, or in no orbital, as between the atoms.", "The remaining notes are on the crystal's structure and ground state.", "In a crystal of molecules, the gap in r²SCAN+rVV10 was typically 35 to 45% narrower than by G₀W₀ in our tests."], "structure": {"cell": {"a": 9.57, "b": 3.085, "c": 5.317}, "sites": [["O", "4c", 0.1208, 0.25, 0.0799], ["F", "4c", 0.047, 0.25, 0.3081], ["F", "4c", 0.2612, 0.25, 0.1549]], "relaxed_in": "r²SCAN+rVV10", "starting_structure": "a calculated one from the Materials Project"}, "values": {"filled_shells": {"O 2p": {"electrons_per_atom": 3.6, "centre_eV": -4.86, "lower_mark_eV": -8.5, "upper_mark_eV": -0.3}, "F 2p": {"electrons_per_atom": 4.9, "centre_eV": -4.55, "lower_mark_eV": -8.1, "upper_mark_eV": -2.2}}, "shares_within_0.3_eV_of_the_valence_band_top_percent": {"O 2p": 60, "F 2p": 39}, "shares_within_0.3_eV_of_the_conduction_band_bottom_percent": {"O 2p": 46, "F 2p": 43, "the rest": 11}, "shares_of_the_highest_filled_state_percent": {"O 2p": 62, "F 2p": 38}, "shares_of_the_lowest_empty_state_percent": {"O 2p": 47, "F 2p": 41, "the rest": 12}}, "ground_state": {"method": "r²SCAN+rVV10", "program": "our DFT code", "energy_above_hull_meV_per_atom": 82, "magnetic_order": "none"}, "run_times": {"this_property": ["Our DFT code, r²SCAN+rVV10 single point with density of states (12 atoms, 120 k-points, 1,188-point k-mesh for the density of states): 10 s on 16 vCPUs (AMD EPYC)."]}}